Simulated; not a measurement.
{"formula": "CdGaSbS", "space_group": "R3m", "property": "point defect", "of": {"defect": "Cd vacancy"}, "method": {"name": "r²SCAN+rVV10 supercell at one k-point, searched from several starting structures in PBEsol, corrected for its size, and set against HSE06's band edges", "program": "VASP 6.6.1, with our DFT code for the band edges and the permittivity, and pydefect 0.10.1 for the correction", "known_error": "This sort of defect wasn't checked systematically, but donors' levels deeper than 0.1 eV were 0.4 eV from measured ones on average, and anion vacancies' 0.6 eV; formation energies were 0.5 eV off for Schottky and Frenkel pairs, nearly all in halides, and a like calculation of neutral oxygen vacancies was 0.8 eV off."}, "notes": ["Charges from +2 to −2 were calculated, in a supercell of 48 atoms whose images lie 11.2 Å apart. There, at one mean-value k-point, away from Γ, VASP relaxed 21 defect structures with PBEsol, and then, with r²SCAN+rVV10, the best at each charge that the defect held. A relaxation stops, often at its first step in the second functional, once it is predicted to gain under 4 meV more in the first or 8 meV in the second, and that gain is counted. One that runs out of steps may have up to 50 meV left. The size correction (after Kumagai and Oba) uses a static permittivity of 11.7 to 12.4 by axis.", "At a charge of 0 or above, the vacancy's holes can bond the anions around it in many ways. So further starting structures brought those anions together, or moved one towards the empty site. The most promising new structures, if any, were also relaxed in r²SCAN+rVV10, and count where it finds them clearly lower. A still lower one isn't ruled out.", "The remaining notes are on the crystal's structure and ground state.", "Without spin–orbit coupling, a narrow gap in r²SCAN+rVV10 of a compound of Sb, Te, Hg or Tl can be too wide as well as too narrow.", "With spin–orbit coupling a gap in r²SCAN+rVV10 is usually too narrow, so it needn't be nearer the real one than the gap without."], "caution": "Some of these results are doubtful; see the notes after them.", "values": {"host_band_gap_eV": 0.91, "stable_charges": [0, -1, -2], "transition_levels": [{"charges": "0/-1", "above_valence_band_eV": 0.03, "below_conduction_band_eV": 0.88, "kind": "shallow acceptor"}, {"charges": "-1/-2", "above_valence_band_eV": 0.12, "below_conduction_band_eV": 0.79, "kind": "shallow acceptor"}], "formation_energy_with_fermi_level_at_valence_band_top_eV": {"0": 2.0, "-1": 2.03, "-2": 2.15}, "formation_energy_with_fermi_level_in_mid_gap_eV": 1.24, "growth_for_these_energies": {"favours_the_defect": "most", "chemical_potentials_from_elements_at_0_K_eV": {"Cd": -0.41}, "in_equilibrium_with": ["the phases into which the crystal would decompose, in its place", "elemental Sb", "solid CdS from the Materials Project", "solid GaSb from the Materials Project", "solid CdGa₂S₄ from the Materials Project"]}, "opposite_growth": {"chemical_potentials_from_elements_at_0_K_eV": {"Cd": 0.0}, "in_equilibrium_with": ["the phases into which the crystal would decompose, in its place", "elemental Cd"], "adds_to_formation_energy_eV": 0.41}}, "structure": {"cell": {"a": 4.239, "c": 20.65}, "sites": [["Cd", "3a", 0, 0, 0], ["Ga", "3a", 0, 0, 0.489], ["Sb", "3a", 0, 0, 0.8655], ["S", "3a", 0, 0, 0.3762]], "relaxed_in": "r²SCAN+rVV10", "starting_structure": "a calculated one, made by putting other elements into a structure from the Materials Project or the Crystallography Open Database and relaxing it with the learned potential PET-OMat"}, "ground_state": {"method": "r²SCAN+rVV10", "program": "our DFT code", "energy_above_hull_meV_per_atom": 14, "magnetic_order": "none"}, "repeats": [{"of": "the study of a defect", "report": ["With r²SCAN+rVV10, our DFT code recomputed the charge states that are stable or nearly so, on VASP's structures, with its own PAW files and elemental energies. The conditions of growth, the permittivity and HSE06's shift of the band edges weren't recomputed. Our DFT code's orbitals weren't examined, so VASP's runs decide which states count, and which of them move with a band edge. VASP's values are in brackets. Counting from the valence-band top, it has (0/−1) shallow, about 0.029 eV from the valence-band top by a hydrogen-like model (shallow, about 0.029 eV from the valence-band top by a hydrogen-like model); (−1/−2) shallow, about 0.12 eV from the valence-band top by a hydrogen-like model (shallow, about 0.12 eV from the valence-band top by a hydrogen-like model). The defect's formation energy in mid-gap is 1.30 eV (1.24 eV). A shallow level comes from our DFT code's own mass, but the search for a deeper state wasn't repeated.", "VASP finds no donor level, and the states that our DFT code repeated give none. A shallow level is a hydrogen-like estimate from our DFT code's own mass, and the search for a deeper state wasn't repeated."], "run_times": {"this_calculation": ["Our DFT code, r²SCAN+rVV10 single point, 2 runs (1 k-point): 41 s (47 atoms, charged cell) and 41 s (48 atoms) on 4 vCPUs (Intel Xeon).", "pydefect, finite-size charge corrections: 2 s on 4 vCPUs (AMD EPYC).", "Our DFT code, r²SCAN+rVV10 single point with band energies, 2 runs (4 atoms, 196 k-points): 9 s (bands at 4 k-points) and 11 s (bands at 26 k-points) on 4 vCPUs (Intel Xeon).", "Together these used 6.9 vCPU-minutes."]}}], "notes_on_the_results": {"notes": ["Aligned by the mean electrostatic potential, HSE06's valence-band top lies 0.17 eV below r²SCAN+rVV10's, and its conduction-band bottom 0.24 eV above r²SCAN+rVV10's, whose gap is 0.50 eV with the supercell's settings. These values leave out spin–orbit coupling, which narrows the ground state's gap by 0.20 eV. Unless it is said below, a deep level stays put while those edges move, so its depth changes by that edge's shift.", "The level (0/−1) is shallow: no deeper state of its hole was found by a search that began in PBEsol, and a hydrogen-like model with a calculated band mass of 0.32 free-electron masses binds it by roughly 0.029 eV. The level (−1/−2) is shallow: no deeper state of its hole was found by a search that began in PBEsol, and a hydrogen-like model with a calculated band mass of 0.32 free-electron masses binds it by roughly 0.12 eV.", "At a charge of −2, its 3 nearest S (at first 2.60 Å away) move about 0.05 Å inwards, and its nearest Sb (at first 2.78 Å away) moves about 0.35 Å inwards.", "These energies put the crystal 14 meV per atom above its competing phases of other formulas, which is within the functional's error, so it is taken as level with them, which narrows the chemical potentials' range or fixes them.", "With the Fermi level at the valence-band top, the formation energy is 4.18 eV at a charge of +2. By these runs that charge is never stable, and in a larger cell the defect may not keep it."]}, "run_times": {"this_property": ["Our DFT code, r²SCAN single point, 2 runs (4 atoms): 6 s (108 k-points) and 8 s (392 k-points) on 4 vCPUs (AMD EPYC).", "Our DFT code, r²SCAN single point with band energies, 4 runs (4 atoms): from 5 s (196 k-points, bands at 4 k-points) to 13 s (242 k-points, bands at 150 k-points) on 4 vCPUs (AMD EPYC), summing to 32 s.", "Our DFT code, HSE06 single point with band energies (4 atoms, 196 k-points, bands at 1 k-point): 36 s on 16 vCPUs (AMD EPYC).", "Our DFT code, r²SCAN DFPT Γ-point phonons, permittivity and Born charges with their ground state (4 atoms, 392 k-points, further k-points of its own for the field's response): 1.7 min on 4 vCPUs (AMD EPYC).", "pydefect, finite-size charge corrections, 16 runs: 1 to 3 s each on 4 vCPUs, summing to 33 s.", "Its runs, timed or not, include those on the perfect crystal, and any on an element, but not those behind its hull of competing phases."]}}